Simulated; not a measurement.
{"formula": "Sc4AuC3", "space_group": "P6_3/mmc", "property": "Mössbauer parameters", "of": {"nucleus": "197Au"}, "method": {"name": "r²SCAN", "program": "dft", "known_error": "Those of linear gold(I) were 11 to 38% too small, and those of square-planar gold(III) up to 1.9 mm/s off, most of all where the measured one is near zero."}, "notes": ["Spin–orbit coupling is left out, which can move the gradients at and beside Au. In our tests it moved some heavy elements' by next to nothing, and Bi's in Bi₂Se₃ by over half.", "The line was fitted to shifts from −1.47 to +2.45 mm/s, so one outside that range may be further off."], "values": {"sites": {"Au": {"isomer_shift_mm_per_s": null, "quadrupole_splitting_mm_per_s": 1.92, "Vzz_1e21_V_per_m2": 18.1, "asymmetry": 0, "Vzz_axis": "along c"}}}, "structure": {"cell": {"a": 3.342, "c": 24.596}, "sites": [["Sc", "4e", 0, 0, 0.158], ["Sc", "4f", "1/3", "2/3", 0.0554], ["Au", "2c", "1/3", "2/3", 0.25], ["C", "2a", 0, 0, 0], ["C", "4f", "1/3", "2/3", 0.615]], "relaxed_in": "r²SCAN", "starting_structure": "a calculated one from the Open Quantum Materials Database"}, "ground_state": {"method": "r²SCAN", "program": "dft", "energy_above_hull_meV_per_atom": 99, "magnetic_order": "none"}, "notes_on_the_results": {"notes": ["The parameters are for atoms at rest. Velocities are for the γ ray of 77.3 keV. The splitting has the sign of eQVzz, for the ground level's tabulated quadrupole moment Q of +547 mb (Stone, IAEA, INDC(NDS)-0833, 2021).", "At Au the isomer shift comes out as +7.41 mm/s.", "By Löwdin's projections in the DFT code, Au's d orbitals hold 9.74 electrons, and dxy + dx²−y² − (dxz + dyz)/2 − dz² is +0.04, with z along the axis of Vzz. These counts move charge from anions to cations, so they compare only between sites with like neighbours, and to about 0.03 electron. A positive imbalance makes Vzz more positive, but uneven p orbitals, which aren't counted, often outweigh it.", "The isomer shift is against a source in Pt, from the density at the nucleus by a straight line that is fitted to the measured shifts of 12 sites. It misses those by nearly a fifth of their range, so the shift isn't given as a value."]}, "run_times": {"this_property": ["r²SCAN single point with electric field gradients (16 atoms, 1,083 k-points): 78 s on 4 vCPUs (Intel Xeon).", "r²SCAN single point with electric field gradients on a coarser k-mesh as a check (16 atoms, 450 k-points): 16 s on 4 vCPUs (Intel Xeon).", "r²SCAN single point (16 atoms, 450 k-points): 53 s on 4 vCPUs (Intel Xeon).", "Together these used 9.8 vCPU-minutes."]}}